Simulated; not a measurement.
{"formula": "C8H10BLiO10", "space_group": "P-1", "property": "band gap", "method": {"name": "HSE06, without phonons or spin–orbit coupling, but for the values that name the coupling", "program": "dft"}, "notes": ["HSE06's band edges were sought on its k-mesh, at points where the ground state's bands lie at or near their edges, and where its own levels pointed to a narrower gap. So a place that symmetry doesn't fix is usually taken from those bands, and is only rough.", "Coordinates of k are in the reciprocal axes of the conventional cell."], "structure": {"cell": {"a": 8.617, "b": 8.596, "c": 9.04, "alpha": 112.15, "beta": 96.6, "gamma": 107.04}, "sites": [["Li", "2i", 0.0041, 0.0335, 0.3331], ["H", "2i", 0.069, 0.4019, 0.3297], ["H", "2i", 0.0846, 0.6426, 0.847], ["H", "2i", 0.1418, 0.6209, 0.6582], ["H", "2i", 0.1396, 0.3902, 0.9667], ["H", "2i", 0.1674, 0.3924, 0.7739], ["H", "2i", 0.22, 0.1765, 0.0373], ["H", "2i", 0.3198, 0.9247, 0.9579], ["H", "2i", 0.3447, 0.4688, 0.9409], ["H", "2i", 0.3435, 0.9361, 0.7681], ["H", "2i", 0.4198, 0.2428, 0.9948], ["B", "2i", 0.396, 0.7258, 0.3541], ["C", "2i", 0.0626, 0.6679, 0.7376], ["C", "2i", 0.1856, 0.8314, 0.4015], ["C", "2i", 0.2166, 0.3706, 0.8777], ["C", "2i", 0.2348, 0.8467, 0.2493], ["C", "2i", 0.2728, 0.9606, 0.8624], ["C", "2i", 0.2877, 0.1539, 0.9403], ["C", "2i", 0.3579, 0.2865, 0.5386], ["C", "2i", 0.4821, 0.4784, 0.6542], ["O", "2i", 0.0795, 0.8829, 0.4576], ["O", "2i", 0.0987, 0.8552, 0.7882], ["O", "2i", 0.1678, 0.9037, 0.1682], ["O", "2i", 0.2152, 0.192, 0.8134], ["O", "2i", 0.2188, 0.2493, 0.4607], ["O", "2i", 0.2744, 0.7554, 0.4556], ["O", "2i", 0.3581, 0.7856, 0.2256], ["O", "2i", 0.3797, 0.5365, 0.2817], ["O", "2i", 0.4315, 0.172, 0.5408], ["O", "2i", 0.4579, 0.6159, 0.6796]], "relaxed_in": "r²SCAN+rVV10", "starting_structure": "a measured one from the Crystallography Open Database"}, "values": {"band_gap_eV": 4.57, "gap_type": "indirect, but nearly direct", "valence_top_at": "zone-boundary point k = (0.5, −0.5, 0.5)", "conduction_bottom_at": "zone-boundary point k = (0.5, 0, −0.5)", "least_direct_gap_eV": 4.59, "least_direct_gap_at": "near k = (0.33, 0.5, −0.29)", "band_gap_with_spin_orbit_eV": 4.57}, "ground_state": {"method": "r²SCAN+rVV10", "program": "dft", "energy_above_hull_meV_per_atom": 208, "band_gap_eV": 3.23, "magnetic_order": "none"}, "notes_on_the_results": {"notes": ["Spin–orbit coupling doesn't change the gap in r²SCAN on this structure, and so is taken not to change HSE06's.", "The remaining notes are on the crystal's structure and ground state.", "Its volume ends 6% smaller than in the measured structure from which it began. The calculation leaves out thermal and zero-point expansion."], "on_the_method": {"known_error": "In our tests on crystals other than halides to which it gave 4 to 6 eV, HSE06 missed 14 measured band gaps by 0.4 eV on average, nearly always too narrow, and 28 edges of absorption by as much, either way."}}, "run_times": {"this_property": ["HSE06 single point with band energies (60 atoms, 12 k-points, bands at 7 k-points): 49 s on 16 vCPUs (AMD EPYC).", "r²SCAN single point, 2 runs (60 atoms): 11 s (3×3×3 k-mesh) and 30 s (80 k-points) on 16 vCPUs (AMD EPYC).", "r²SCAN single point with band energies, 2 runs (60 atoms, 3×3×3 k-mesh): 21 s (bands at 52 k-points) and 32 s (bands at 77 k-points) on 16 vCPUs (AMD EPYC).", "r²SCAN+SOC single point with band energies (60 atoms, 3×3×3 k-mesh, with a search for the band edges over many further k-points): 59 s on 16 vCPUs (AMD EPYC).", "Together these used 54 vCPU-minutes.", "Of these, the runs added for a study of the band edges with spin–orbit coupling (methods run: r²SCAN, r²SCAN+SOC) used 41 vCPU-minutes.", "A calculation may also rest on runs that weren't added for it."]}}